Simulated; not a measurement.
{"formula": "Ti2FeRu4RhB2", "space_group": "P2/m", "property": "relaxed structure and formation energy", "method": {"name": "r²SCAN", "program": "dft", "known_error": "On magnetic metals in our tests, it missed measured formation enthalpies by 0.08 eV per atom and volumes by 2% on average. Its competing phases and elements may have used any of our builds. Put on one zero, their energies agreed within 0.13 meV per atom in nine of ten, but about one magnetic run in fifty ended in another state."}, "notes": ["A learned potential took the relaxation's first steps, and DFT finished it. No distortion of lower symmetry was looked for, except any that an order of spins or orbitals brings, so the crystal may be unstable against one.", "The hull is built from a list of measured and predicted phases of these elements, in the same method. Most of those were relaxed by a learned potential and then loosely by DFT, which in a few left the potential's cell as it was.", "In our tests the cohesive energies of 22 transition metals missed by 0.4 eV per atom on average, and a compound carries its elements' errors in proportion.", "The states at the Fermi level are averaged over about 0.1 eV.", "A label such as Ti1 counts that element's sites, in the structure's order.", "Our list of phases has no other structure of this formula, so none was compared.", "The relaxed crystal is itself among the listed phases, one from the Materials Project.", "r²SCAN puts the magnetic metals Cr, Fe and Co too low in energy beside many of their compounds, so one that has been made can seem unstable, most of all where that element is among its competing phases. In our tests, the formation energies of CoSb, Co₂P, Zr₂Co, HfCo₂, FeGe, FeSi and Cr₃Si lay about 0.1 to 0.2 eV per atom above measured ones, but those of Pt's alloys with Cr or Fe (CrPt₃, FePt, FePt₃ and Fe₃Pt) lay about as far below.", "r²SCAN can give a metal moments that are too large, or that the real one lacks, and can choose the wrong order."], "values": {"formation_energy_eV_per_atom": -0.581, "energy_above_hull_meV_per_atom": 0, "cohesive_energy_eV_per_atom": 6.29, "band_gap_eV": 0.0, "states_at_fermi_level_per_eV_per_atom": 0.38, "unenhanced_sommerfeld_coefficient_mJ_per_K2_per_mol_of_atoms": 0.89, "density_g_per_cm3": 9.13, "volume_Å3_per_atom": 12.38, "magnetic_order": "ferrimagnetic", "kind_of_order_is_decided_in_this_method": true, "net_moment_μB_per_formula_unit": 0.23, "dimensions_of_bonding": 3, "is_polar": false, "nearest_neighbours_Å": {"Ru–B": 2.13, "Rh–B": 2.17, "Fe–Ru": 2.52, "Fe–Rh": 2.53, "Ti–B": 2.54}, "neighbours": {"Ti1 and Ti2": "3 B at 2.54 to 2.86 Å, 8 Ru at 2.69 to 2.91 Å, 2 Rh at 2.80 to 2.96 Å and 2 Ti at 2.98 Å", "Fe1": "4 Rh at 2.53 Å and 4 Ru at 2.53 Å", "Fe2": "8 Ru (4 at 2.52 and 4 at 2.54 Å) [cube]", "Ru1": "4 B at 2.19 Å, 2 Rh at 2.69 Å, 4 Ti at 2.73 Å and 4 Ru (2 at 2.73 and 2 at 2.98 Å)", "Ru2": "4 B at 2.20 Å, 4 Ti at 2.69 Å and 6 Ru (2 at 2.70, 2 at 2.72 and 2 at 2.98 Å)", "Ru3": "2 B at 2.15 Å (88° apart), 2 Fe at 2.53 Å, 4 Ru (1 at 2.72, 1 at 2.77 and 2 at 2.98 Å), 4 Ti (2 at 2.75 and 2 at 2.91 Å) and 2 Rh at 2.89 and 2.90 Å", "Ru4": "2 B at 2.16 Å (87° apart), 2 Fe at 2.52 Å, 6 Ru at 2.70 to 2.98 Å and 4 Ti (2 at 2.71 and 2 at 2.88 Å)", "Ru5": "2 B at 2.13 Å (89° apart), 2 Fe at 2.54 Å, 5 Ru (1 at 2.73, 2 at 2.90 and 2 at 2.98 Å), 4 Ti (2 at 2.73 and 2 at 2.88 Å) and 1 Rh at 2.74 Å", "Rh": "2 B at 2.17 Å (87° apart), 2 Fe at 2.53 Å, 4 Ru at 2.69 to 2.90 Å, 4 Ti (2 at 2.80 and 2 at 2.96 Å) and 2 Rh at 2.98 Å", "B1": "6 Ru (2 at 2.15, 2 at 2.16 and 2 at 2.20 Å) and 3 Ti (1 at 2.54, 1 at 2.75 and 1 at 2.76 Å)", "B2": "4 Ru (2 at 2.13 and 2 at 2.19 Å), 2 Rh at 2.17 Å and 3 Ti (1 at 2.62, 1 at 2.72 and 1 at 2.86 Å)"}, "shortest_distances_of_other_pairs_Å": {"Fe–Fe": 2.98, "Ti–Fe": 3.32}, "lowest_mixture_of_other_formulas": [{"formula": "Ti11Ru18B8", "space_group": "P4/mbm", "share_of_atoms": 0.476, "formation_energy_eV_per_atom": -0.702, "structure_is_by_analogy": true}, {"formula": "Ru", "share_of_atoms": 0.169}, {"formula": "Fe5Rh3", "space_group": "Cmmm", "share_of_atoms": 0.16, "formation_energy_eV_per_atom": -0.212, "structure_is_from": "Alexandria"}, {"formula": "TiB2", "space_group": "P6/mmm", "share_of_atoms": 0.136, "formation_energy_eV_per_atom": -1.115, "structure_is_from": "the Materials Project"}, {"formula": "Ti2Rh6B", "space_group": "Fm-3m", "share_of_atoms": 0.06, "formation_energy_eV_per_atom": -0.731, "structure_is_from": "the Materials Project"}], "energy_above_that_mixture_meV_per_atom": -18}, "measured": ["Measured on Ti2FeRu4RhB2 (P4/mbm): saturation moment per atom 0.06 μB (5 K, at 7 T)."], "structure": {"cell": {"a": 9.081, "b": 2.976, "c": 9.158, "beta": 90.15}, "sites": [["Ti", "2m", 0.1757, 0, 0.3295], ["Ti", "2m", 0.3264, 0, 0.8189], ["Fe", "1a", 0, 0, 0], ["Fe", "1g", 0.5, 0, 0.5], ["Ru", "1e", 0.5, 0.5, 0], ["Ru", "1f", 0, 0.5, 0.5], ["Ru", "2n", 0.0735, 0.5, 0.7885], ["Ru", "2n", 0.2885, 0.5, 0.5743], ["Ru", "2n", 0.424, 0.5, 0.288], ["Rh", "2n", 0.2131, 0.5, 0.0739], ["B", "2m", 0.1243, 0, 0.6267], ["B", "2m", 0.3787, 0, 0.1275]], "relaxed_in": "r²SCAN", "before_relaxation": {"source": "a calculated one from the Materials Project", "space_group": "P2/m", "cell": {"a": 9.153, "b": 2.945, "c": 9.242, "beta": 90.2}, "sites": [["Ti", "2m", 0.1753, 0, 0.3286], ["Ti", "2m", 0.3248, 0, 0.8197], ["Fe", "1a", 0, 0, 0], ["Fe", "1g", 0.5, 0, 0.5], ["Ru", "1e", 0.5, 0.5, 0], ["Ru", "1f", 0, 0.5, 0.5], ["Ru", "2n", 0.0732, 0.5, 0.7897], ["Ru", "2n", 0.2887, 0.5, 0.574], ["Ru", "2n", 0.4252, 0.5, 0.2874], ["Rh", "2n", 0.2133, 0.5, 0.0731], ["B", "2m", 0.1249, 0, 0.6254], ["B", "2m", 0.3777, 0, 0.1266]]}}, "notes_on_the_results": {"notes": ["The formation energy is relative to ω-Ti (lower in r²SCAN than its usual form), ferromagnetic bcc Fe, hcp Ru, fcc Rh and α-rhombohedral B."]}, "run_times": {"relaxation_and_ground_state": ["The learned potential PET-OMat, first guess at the structure, which DFT may not use (20 atoms): 10 s on 4 vCPUs (Intel Xeon).", "r²SCAN single point, 2 runs (20 atoms, spin-polarised): 23 s (40 k-points) and 7.0 min (352 k-points) on 4 vCPUs.", "r²SCAN single point, 21 runs: from 7 s (20 atoms, 126 k-points, light settings) to 89 s (40 atoms, 72 k-points, spin-polarised, light settings) on 16 vCPUs, summing to 12 min.", "r²SCAN relaxation (20 atoms, 144 k-points, spin-polarised, 5 steps): 90 s on 4 vCPUs (Intel Xeon 6975P-C).", "r²SCAN relaxation, 2 runs (spin-polarised): 25 s (20 atoms, 144 k-points, 4 steps) and 1.9 min (40 atoms, 72 k-points, 5 steps) on 16 vCPUs (AMD EPYC).", "r²SCAN single point with band energies (20 atoms, 352 k-points, bands at 257 k-points, spin-polarised): 56 s on 16 vCPUs (AMD EPYC).", "Together these used 4.7 vCPU-hours."]}}